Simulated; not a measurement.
{"material": "amorphous SiO₂/largely crystalline HfO₂ with an oxide layer of 50% B and 50% In", "family": "dipole layers between amorphous silica and largely crystalline hafnia", "design": {"dopant": "B", "codopant": "In", "share": 50}, "added_cations_1e14_per_cm2": {"B": 3.63, "In": 3.63}, "method": "Learned potentials made this structure. NEP89 quenched the two films, and PET-MAD relaxed them, and then, with every mass set to 25 u, melted the middle of the stack at 5000 K, held it at 3200 K for 4.5 ps, cooled it to 1400 K in 9 ps and then to 100 K, and relaxed it. r²SCAN at 500 eV (PAW, Γ point, dipole correction) then relaxed it for up to 12 steps, towards 0.12 eV/Å. Atoms tagged 0 stayed where the potentials put them, and those tagged 2 moved as one body. The undoped stacks' and crystalline oxides' values were calculated beforehand in the DFT code, with the same PAW files. A threshold shift is the vacuum step of a blank, which is the same stack with a layer of HfO₂, less this stack's.", "check_against_measurements": "This method missed its check: for six elements, differences between mean shifts were 0.32 V off, where 0.25 was allowed and predicting no change gives 0.44. That supports a large change's direction, and not its size. The other quantities are unchecked. No measured shift was compared for B. No measured shift was compared for In.", "limits": "There is no silicon channel, gate metal or fixed charge, and the layer was put at the interface by hand. The potentials have no explicit long-range electrostatics. PET-MAD's energies favour large dipoles more than r²SCAN's do, so it probably exaggerates differences between layers. The slab's free faces can set its gap. The melt's height is fixed by an assumed volume for each oxide, which the added thickness mostly repeats.", "note": "This is one small glass. Its step scatters from glass to glass by 0.6 to 1.2 V, depending on the layer, so only the mean of many is a prediction. A state's shares are as the DFT code divides it among the atoms, and another division would give other shares.", "zero_of_the_shifts": "The blank only adds HfO₂ to HfO₂, which should shift nothing, yet its vacuum step lies 0.26 ± 0.05 V from that of the stack with no layer, for an unknown cause. So the zero of these shifts is unsure by about that much, and those from the blank were mostly more negative than the measured ones. This layer's mean shift is negative from the blank and positive from the stack with no layer, so the calculation doesn't show which way it moves a threshold.", "threshold_shift_of_all_cells_V": {"mean": -0.071, "standard_error": 0.074, "cells": 126, "mean_from_the_stack_with_no_layer": 0.189}, "r2SCAN": {"vacuum_step_hafnia_less_silica_eV": -0.22, "slab_gap_eV": 3.162, "highest_filled_state_shares": {"O": 0.95, "Si": 0.0, "Hf": 0.05, "In": 0.0, "B": 0.0}, "lowest_empty_state_shares": {"O": 0.55, "Si": 0.04, "Hf": 0.04, "In": 0.35, "B": 0.02}, "threshold_shift_V": -0.548, "largest_force_left_eV_per_angstrom": 0.065, "dopants": {"B": {"effective_coordination_number": 2.93, "oxygen_bond_angstrom": 1.368, "share_of_its_oxygens_on_Si": 0.0, "share_of_its_oxygens_on_Hf": 0.92}, "In": {"effective_coordination_number": 4.36, "oxygen_bond_angstrom": 2.117, "share_of_its_oxygens_on_Si": 0.23, "share_of_its_oxygens_on_Hf": 0.69}}, "Si_O_Si_bridges": 43, "oxygens_on_one_Si": 10, "O_O_bonds": 0}, "structure_from_the_learned_potentials": {"cell_angstrom": [10.5, 10.5, 29.0], "elements": "O Si Si O O Si Si O O Si O O O O O O Si Si O O O O O Si O O O O O Si O O Si Si Si O O O O O Si O Si O O Si O Si O O O O O O Si Si Si O Si O Si O O O O O Si Si Si O O O O O Hf O O O O O Hf O Hf O Hf O O O O Hf O O O O O Hf O Hf Hf O Hf O O Hf Hf O O O O Hf O O Hf O O Hf Hf O Hf Hf O Hf Hf O O O Hf O O O O Hf O Hf O O Hf Hf O O O O O O In B O O O O O B B In O O O In O O O O B In", "tags": "10001001011011011111001100001111101001110010110010011001110010110010011122221221212122121122222112222121121211221221121211111121211221122211111111111111111111111111", "positions_angstrom": [[8.712, 2.825, 10.738], [0.858, 0.258, 6.608], [0.683, 7.931, 6.26], [0.767, 7.976, 7.89], [3.132, 6.464, 17.916], [5.648, 7.048, 6.515], [1.409, 3.101, 6.673], [3.955, 7.269, 15.612], [6.904, 7.275, 5.462], [2.858, 0.164, 10.849], [0.033, 9.206, 12.794], [8.52, 2.298, 8.136], [5.147, 1.382, 15.608], [6.702, 9.794, 11.984], [2.857, 6.079, 7.98], [2.053, 9.421, 10.134], [1.802, 0.004, 15.821], [6.284, 8.486, 12.863], [0.623, 6.28, 13.756], [2.119, 0.349, 12.284], [10.346, 3.455, 6.415], [1.143, 9.414, 5.726], [0.844, 2.998, 10.834], [0.658, 0.179, 12.993], [4.306, 6.373, 5.859], [8.108, 4.556, 6.914], [7.948, 8.412, 7.547], [8.141, 2.042, 5.662], [5.397, 7.389, 12.011], [7.663, 2.574, 9.536], [10.122, 3.872, 12.821], [0.758, 6.049, 9.682], [3.848, 6.866, 12.073], [8.178, 8.204, 5.926], [6.042, 10.482, 10.672], [1.36, 10.481, 8.131], [1.685, 6.778, 5.732], [2.875, 1.594, 10.071], [6.358, 9.388, 9.524], [3.162, 7.935, 13.126], [8.206, 0.493, 6.216], [6.148, 6.028, 7.663], [4.304, 7.332, 17.214], [6.993, 0.261, 7.311], [3.014, 9.68, 15.133], [3.838, 8.465, 14.51], [1.627, 2.932, 8.26], [8.802, 3.104, 6.739], [9.392, 6.642, 11.398], [5.395, 8.51, 7.244], [6.852, 3.969, 9.165], [10.117, 1.228, 12.336], [3.162, 6.854, 10.58], [9.749, 0.4, 6.73], [2.838, 5.842, 6.386], [2.058, 2.935, 9.784], [9.791, 6.842, 9.849], [3.545, 5.389, 12.706], [6.639, 9.308, 7.979], [1.596, 1.596, 6.04], [9.982, 2.72, 11.722], [2.412, 4.269, 6.1], [10.09, 8.514, 9.797], [6.653, 1.398, 10.105], [9.667, 7.594, 5.737], [8.064, 9.692, 5.221], [2.382, 5.876, 9.527], [0.899, 9.18, 8.981], [7.376, 5.182, 8.231], [8.586, 6.107, 8.977], [3.609, 3.832, 16.599], [2.797, 4.369, 10.035], [4.454, 6.611, 21.967], [4.124, 8.361, 23.778], [2.975, 10.111, 23.352], [6.932, 4.861, 23.732], [5.72, 4.836, 20.012], [9.377, 8.364, 23.775], [6.975, 10.115, 21.773], [9.738, 9.677, 18.7], [0.311, 1.361, 22.246], [0.351, 6.762, 18.167], [5.568, 4.86, 22.254], [8.475, 7.96, 19.791], [2.978, 3.111, 23.35], [1.68, 4.867, 23.728], [6.061, 5.547, 14.747], [6.981, 6.605, 21.771], [7.637, 7.852, 13.463], [4.873, 9.888, 19.342], [4.451, 3.111, 21.959], [4.45, 10.114, 21.968], [9.702, 6.615, 21.963], [1.679, 1.361, 23.718], [9.376, 4.867, 23.779], [1.444, 10.077, 19.245], [2.924, 5.051, 19.926], [8.231, 6.612, 23.355], [5.566, 1.364, 22.257], [9.374, 1.357, 23.774], [8.23, 3.112, 23.361], [5.707, 8.188, 20.081], [1.726, 3.115, 21.766], [1.722, 3.259, 19.741], [4.279, 4.704, 18.454], [6.981, 3.112, 21.774], [3.472, 2.863, 18.967], [9.702, 3.115, 21.97], [0.837, 1.394, 19.983], [9.726, 4.988, 18.395], [9.696, 10.112, 21.957], [6.935, 8.361, 23.724], [9.573, 7.579, 13.08], [1.726, 10.108, 21.765], [1.73, 6.611, 21.766], [6.951, 3.098, 19.555], [7.033, 6.605, 19.543], [4.12, 1.366, 23.778], [4.277, 1.803, 17.403], [2.978, 6.61, 23.353], [5.782, 3.252, 17.959], [6.857, 0.052, 16.138], [1.855, 6.761, 19.592], [0.994, 3.861, 17.98], [0.383, 4.927, 20.126], [7.733, 8.714, 16.318], [0.317, 4.866, 22.251], [5.776, 0.433, 17.844], [1.683, 8.363, 23.722], [4.658, 8.813, 17.59], [0.332, 8.376, 20.18], [8.229, 10.111, 23.354], [6.932, 1.366, 23.733], [1.412, 3.299, 16.082], [2.367, 3.596, 14.327], [4.122, 4.857, 23.773], [0.315, 8.365, 22.247], [5.564, 8.363, 22.254], [0.252, 5.049, 15.837], [5.826, 1.408, 20.145], [10.155, 2.378, 16.299], [8.193, 4.879, 19.749], [2.374, 1.426, 16.407], [3.231, 0.4, 18.696], [1.541, 4.61, 12.79], [9.081, 2.149, 17.093], [8.28, 6.332, 17.648], [1.119, 9.657, 17.038], [5.481, 2.738, 13.652], [8.729, 3.027, 18.149], [4.447, 10.402, 10.977], [0.055, 6.056, 15.008], [9.566, 8.688, 19.626], [9.702, 8.246, 17.081], [0.802, 0.383, 14.597], [5.374, 8.944, 14.172], [6.971, 0.914, 14.328], [7.155, 6.698, 15.89], [9.61, 7.084, 15.228], [2.792, 8.566, 19.645], [5.6, 6.374, 17.694], [8.293, 1.064, 16.889], [5.869, 1.726, 14.426], [4.461, 4.287, 14.537]]}, "structure_after_r2SCAN": {"cell_angstrom": [10.5, 10.5, 29.0], "elements": "O Si Si O O Si Si O O Si O O O O O O Si Si O O O O O Si O O O O O Si O O Si Si Si O O O O O Si O Si O O Si O Si O O O O O O Si Si Si O Si O Si O O O O O Si Si Si O O O O O Hf O O O O O Hf O Hf O Hf O O O O Hf O O O O O Hf O Hf Hf O Hf O O Hf Hf O O O O Hf O O Hf O O Hf Hf O Hf Hf O Hf Hf O O O Hf O O O O Hf O Hf O O Hf Hf O O O O O O In B O O O O O B B In O O O In O O O O B In", "tags": "10001001011011011111001100001111101001110010110010011001110010110010011122221221212122121122222112222121121211221221121211111121211221122211111111111111111111111111", "positions_angstrom": [[8.539, 2.768, 10.813], [0.858, 0.258, 6.608], [0.683, 7.931, 6.26], [0.767, 7.976, 7.89], [3.06, 6.634, 17.856], [5.648, 7.048, 6.515], [1.409, 3.101, 6.673], [3.937, 7.406, 15.55], [6.904, 7.275, 5.462], [2.816, 0.206, 10.886], [-0.124, 9.412, 12.62], [8.52, 2.298, 8.136], [5.144, 1.594, 15.545], [6.725, 9.859, 11.934], [2.857, 6.079, 7.98], [2.02, 9.452, 10.161], [1.808, 0.101, 15.812], [6.284, 8.573, 12.824], [0.679, 6.493, 13.516], [2.019, 0.451, 12.282], [10.346, 3.455, 6.415], [1.143, 9.414, 5.726], [0.558, 2.493, 10.504], [0.563, 0.315, 13.025], [4.306, 6.373, 5.859], [8.108, 4.556, 6.914], [7.948, 8.412, 7.547], [8.141, 2.042, 5.662], [5.404, 7.5, 11.938], [7.61, 2.558, 9.526], [10.258, 4.144, 12.344], [0.694, 6.156, 9.67], [3.866, 6.968, 12.027], [8.178, 8.204, 5.926], [5.982, 10.5, 10.647], [1.36, 10.481, 8.131], [1.685, 6.778, 5.732], [2.924, 1.642, 10.109], [6.303, 9.389, 9.511], [3.16, 8.062, 13.045], [8.206, 0.493, 6.216], [6.148, 6.028, 7.663], [4.222, 7.515, 17.169], [6.993, 0.261, 7.311], [3.03, 9.824, 15.071], [3.818, 8.594, 14.44], [1.627, 2.932, 8.26], [8.802, 3.104, 6.739], [9.27, 6.786, 11.355], [5.395, 8.51, 7.244], [6.852, 3.969, 9.165], [10.045, 1.494, 12.622], [3.147, 6.848, 10.545], [9.749, 0.4, 6.73], [2.838, 5.842, 6.386], [1.925, 2.853, 9.801], [9.719, 6.922, 9.826], [3.624, 5.514, 12.702], [6.639, 9.308, 7.979], [1.596, 1.596, 6.04], [9.926, 2.762, 11.629], [2.412, 4.269, 6.1], [10.033, 8.591, 9.73], [6.542, 1.401, 10.008], [9.667, 7.594, 5.737], [8.064, 9.692, 5.221], [2.296, 5.893, 9.529], [0.899, 9.18, 8.981], [7.376, 5.182, 8.231], [8.564, 6.126, 8.947], [3.53, 3.995, 16.501], [2.459, 4.367, 10.211], [4.33, 6.757, 21.888], [4.0, 8.506, 23.699], [2.851, 10.257, 23.273], [6.809, 5.007, 23.652], [5.605, 4.985, 19.938], [9.253, 8.51, 23.696], [6.851, 10.26, 21.693], [9.652, 9.783, 18.548], [0.188, 1.507, 22.166], [0.263, 6.861, 18.123], [5.444, 5.006, 22.174], [8.382, 8.089, 19.658], [2.854, 3.256, 23.27], [1.556, 5.012, 23.649], [6.046, 5.54, 14.689], [6.857, 6.751, 21.691], [7.601, 7.908, 13.467], [4.845, 10.081, 19.287], [4.327, 3.257, 21.88], [4.326, 10.26, 21.888], [9.578, 6.76, 21.883], [1.555, 1.507, 23.639], [9.252, 5.012, 23.699], [1.387, 10.216, 19.172], [2.81, 5.188, 19.844], [8.107, 6.757, 23.276], [5.442, 1.509, 22.177], [9.25, 1.503, 23.694], [8.106, 3.258, 23.281], [5.614, 8.33, 20.002], [1.602, 3.261, 21.686], [1.616, 3.389, 19.653], [4.168, 4.861, 18.384], [6.858, 3.257, 21.694], [3.364, 3.029, 18.852], [9.578, 3.261, 21.89], [0.736, 1.532, 19.891], [9.634, 5.1, 18.336], [9.572, 10.257, 21.878], [6.811, 8.507, 23.644], [9.54, 7.75, 13.008], [1.602, 10.254, 21.686], [1.606, 6.756, 21.686], [6.85, 3.251, 19.473], [6.914, 6.766, 19.509], [3.996, 1.511, 23.698], [4.226, 1.95, 17.338], [2.854, 6.756, 23.274], [5.69, 3.416, 17.888], [6.819, 0.202, 16.062], [1.761, 6.91, 19.528], [0.884, 3.978, 17.887], [0.263, 5.022, 20.056], [7.597, 8.819, 16.22], [0.193, 5.011, 22.172], [5.751, 0.59, 17.767], [1.559, 8.509, 23.643], [4.554, 9.001, 17.53], [0.218, 8.539, 20.099], [8.105, 10.256, 23.275], [6.808, 1.511, 23.654], [1.378, 3.481, 15.963], [2.341, 3.611, 14.171], [3.998, 5.003, 23.693], [0.192, 8.51, 22.168], [5.44, 8.508, 22.174], [0.54, 5.333, 15.632], [5.707, 1.56, 20.055], [10.041, 2.694, 16.106], [8.073, 5.026, 19.645], [2.333, 1.57, 16.316], [3.196, 0.565, 18.683], [1.634, 4.789, 12.685], [9.011, 2.35, 16.928], [8.252, 6.447, 17.463], [1.206, 9.78, 17.065], [5.399, 2.788, 13.479], [8.623, 3.168, 18.018], [4.401, 10.384, 11.02], [0.268, 6.35, 14.84], [9.477, 8.828, 19.505], [9.551, 8.277, 17.022], [0.722, 0.334, 14.634], [5.354, 9.051, 14.101], [6.888, 0.98, 14.213], [6.961, 6.817, 15.836], [9.873, 7.397, 15.12], [2.693, 8.695, 19.6], [5.53, 6.56, 17.632], [8.31, 1.203, 16.716], [5.817, 1.83, 14.302], [4.435, 4.314, 14.462]]}, "run_times": ["melt and quench of 2 cells with the learned potential PET-MAD, 64 runs (164 atoms): 2,041 to 6,182 s each on 4 vCPUs (AMD EPYC, Intel Xeon).", "r²SCAN relaxation, 128 runs (164 atoms): 115 to 1,090 s each on 16 vCPUs (AMD EPYC, Intel Xeon).", "HSE06 single point, 4 runs (164 atoms): 442 to 849 s each on 16 vCPUs (AMD EPYC, Intel Xeon)."]}